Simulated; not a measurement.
{"formula": "LiMg3Rh2", "space_group": "P-3m1", "property": "electric field gradients and quadrupole couplings", "method": {"name": "r²SCAN", "program": "dft", "known_error": "In our tests on 74 crystals, 83 quadrupole couplings of various elements lay typically 10% from the measured ones, and within 25% four times in five, though small ones can be far off."}, "notes": ["The gradients are for atoms at rest. Vzz is the tensor's principal value of largest size. A coupling is the size of eQVzz/h, for the isotope's tabulated quadrupole moment Q (Stone, IAEA, INDC(NDS)-0833, 2021). A site's number counts its element's sites in the structure's order."], "caution": "Some of these results are doubtful; see the notes after them.", "structure": {"cell": {"a": 4.443, "c": 10.859}, "sites": [["Li", "2d", "1/3", "2/3", 0.1689], ["Mg", "2c", 0, 0, 0.2577], ["Mg", "2d", "1/3", "2/3", 0.4224], ["Mg", "2d", "1/3", "2/3", 0.9146], ["Rh", "1a", 0, 0, 0], ["Rh", "1b", 0, 0, 0.5], ["Rh", "2d", "1/3", "2/3", 0.6685]], "relaxed_in": "r²SCAN", "starting_structure": "a calculated one from the Alexandria database"}, "values": {"sites": {"Li": {"Vzz_1e21_V_per_m2": 0.01}, "Mg1": {"Vzz_1e21_V_per_m2": -0.51, "asymmetry": 0.0, "Vzz_axis": "along c (towards a neighbouring Rh)", "isotope": "25Mg", "quadrupole_coupling_size_MHz": 2.45, "highest_NQR_line_MHz": 0.736}, "Mg2": {"Vzz_1e21_V_per_m2": 0.58, "asymmetry": 0.0, "Vzz_axis": "along c (along its bonds to Li and Rh)", "isotope": "25Mg", "quadrupole_coupling_size_MHz": 2.8, "highest_NQR_line_MHz": 0.839}, "Mg3": {"Vzz_1e21_V_per_m2": -0.1, "asymmetry": 0.0, "Vzz_axis": "along c (along its bonds to Li and Rh)", "isotope": "25Mg", "quadrupole_coupling_size_MHz": 0.486, "highest_NQR_line_MHz": 0.146}, "Rh1": {"Vzz_1e21_V_per_m2": null}, "Rh2": {"Vzz_1e21_V_per_m2": -0.87, "asymmetry": 0.0}, "Rh3": {"Vzz_1e21_V_per_m2": 1.96, "asymmetry": 0.0}}}, "ground_state": {"method": "r²SCAN", "program": "dft", "energy_above_hull_meV_per_atom": 22, "magnetic_order": "none"}, "notes_on_the_results": {"notes": ["In 10²¹ V/m², Vzz comes out as +0.09 (asymmetry 0.00) at Rh1. That isn't given as a value, since it changes much with the k-points.", "At Mg3, a coarser mesh of k-points changes the gradient by 13%.", "At Li, Rh2 and Rh3, a coarser mesh of k-points may change the gradient by up to a quarter, or by 0.04 × 10²¹ V/m² where it is small.", "At Li the asymmetry comes out as 0.00, and 7Li's coupling and highest NQR line as 0.014 and 0.007 MHz. Only Vzz is given as a value, and it shows only that the gradient is near zero, since in a metal so small a one may be mostly the k-mesh's noise."]}, "run_times": {"this_property": ["r²SCAN single point with electric field gradients (12 atoms, 1,125 k-points): 9 s on 16 vCPUs (Intel Xeon).", "r²SCAN single point with electric field gradients (12 atoms, 605 k-points): 26 s on 4 vCPUs (Intel Xeon).", "Together these used 4.1 vCPU-minutes."]}}